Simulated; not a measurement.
{"step": "cyclo[CCHCH(O)CHCHCH]* + O* → cyclo[CCH(O)CHCCHCH]* + OH*", "face": "W(110)", "about": "Part of a network of reactions for the thermal atomic layer deposition of W on itself. The slab was cut from the crystal at rev-vdW-DF2's lattice (a = 3.172 Å), and is 6.7 Å thick, with its lowest 50% of atoms held. In rev-vdW-DF2's tests of this slab with Cl, CO and an adatom, a finer k-mesh than the energies' moved an energy of adsorption by up to 0.04 eV (2.1%), a wider cell (where the site was the same) by 0.010 eV (0.5%), and more held layers by 0.02 eV (0.8%), where the percentages are of those energies' mean size.", "method": "Plane-wave PAW DFT in our DFT code. rev-vdW-DF2 made the structures and vibrations, from starts that learned potentials proposed, and r²SCAN+rVV10, optB88-vdW and RPBE are single points on those structures. optB88-vdW is close kin to rev-vdW-DF2, so their agreement shows little, and RPBE has no dispersion, so it binds large fragments too weakly. A star marks what is adsorbed. Each fragment is alone in its cell on a clean face, where a film that grows is crowded and rough. Energies are electronic, with no zero-point energy unless they say so. The slab is W64, with its lowest 32 atoms held, in a cell of 1.14 nm² by 22.5 Å, with a dipole correction. Its k-mesh is 3×3 for structures and 3×3 for energies, which are extrapolated from a Gaussian smearing of 0.2 eV. Each energy had a search for lower electronic states. rev-vdW-DF2's also tested for a magnet, and the other methods have spin only where it found one. Wavenumbers are with the slab held still, so by the reduced mass the stretch of a bond to one of its atoms is too low, by up to about half where that atom is much the lighter. Reactants and products are each at their lowest found, and apart, from runs that aren't among those timed here. Atoms count as bonded within 1.22 times the sum of their covalent radii plus 0.1 Å, and hollows of different stacking aren't told apart.", "search": "The learned potential PET-MAD began 18 scans and 40 guesses with the bonds half made, and refined the lowest, which it also tried at 24 other places. Another learned potential climbed from 32 copies of the lowest tops. DFT tried 1 of the lowest paths, and a lower one may exist. Moves between sites and conformers are taken to be faster than the step. One calculator jumped between all these structures, which is the likely cause of any warning on its trajectory's energy.", "known_errors": ["Against 15 barriers of small molecules on Ru, Rh, Ir and NiAl, derived from measurements (three are those of functionals that match molecular beams, one of them RPBE), the mean absolute error was 0.41 eV (46% of the mean size) in rev-vdW-DF2, 0.50 (55%) in r²SCAN+rVV10, 0.35 (39%) in optB88-vdW and 0.16 (18%) in RPBE. On average rev-vdW-DF2 put the 7 from the gas 0.56 eV (77%) too low, the 5 splittings on the surface 0.29 eV (31%) too low and the 3 recombinations 0.28 eV (22%) too high. In rev-vdW-DF2, 29 differences between them of over 0.2 eV (0.87 on average) were 58% off, and 86% had the right sign. So rev-vdW-DF2 missed our pass mark (0.2 eV and 25%, with differences under 50% off and 85% right in sign). RPBE met it. Trends between faces are barely tested. No measured case had a halogen, a precursor or a large ligand, or was on Mo or a silicide.", "A random 162 steps were searched again on PET-MAD alone, about three times as hard and from another seed. In rev-vdW-DF2 its top was over 0.1 eV lower (about 14% of a typical barrier) in 24, and that much higher in 11. Only 10 of the lower ones were converged saddles that lead to the products, and those were at most 0.5 eV lower.", "As a test of the program alone, VASP made r²SCAN+rVV10 single points on the same structures for 1099 steps of smaller fragments without spin. Its barriers differed from our DFT code's by a mean 0.004 eV (0.6% of their mean size), and by at most 0.03."], "outcome": "The top is a saddle that was converged on DFT's forces, with a negative curvature along its mode. DFT relaxations from its two sides gave the structures before and after it. Those could stop at 0.05 eV/Å, so either may be a shelf and no true minimum.", "top_above_the_reactants_eV": {"rev-vdW-DF2": 2.02, "r²SCAN+rVV10": 2.2, "optB88-vdW": 2.09, "RPBE": 2.07, "range": "0.18 eV, 9% of their mean size (0.18 eV without RPBE)"}, "reaction_energy_eV": {"rev-vdW-DF2": 1.48, "r²SCAN+rVV10": 1.51, "optB88-vdW": 1.54, "RPBE": 1.52, "range": "0.06 eV, 4% of their mean size (0.06 eV without RPBE)", "signs": "agree"}, "rates": {"about": "By transition-state theory, at kT/h over the highest in free energy of the top and the two sides, with no tunnelling, diffusion or count of equivalent paths. Where two fragments meet, a constant is per site, and is to be multiplied by both coverages. The adsorbate's atoms vibrate harmonically on a rigid slab, with imaginary modes and those under 50 cm⁻¹ raised to that, which understates the entropy of what is loosely bound.", "°C": [200, 300, 400], "forward": {"rev-vdW-DF2_zero_point_change_to_the_top_eV": -0.16, "rev-vdW-DF2_prefactor_over_the_top_at_300_°C_per_s": "7.6e+12", "log10_rate_constant_per_s": {"rev-vdW-DF2": [-7.1, -3.5, -1.0], "r²SCAN+rVV10": [-8.9, -5.0, -2.3], "optB88-vdW": [-7.8, -4.1, -1.6], "RPBE": [-7.5, -3.9, -1.4], "range": [1.8, 1.5, 1.3], "range_without_RPBE": [1.8, 1.5, 1.3]}}, "backward": {"rev-vdW-DF2_zero_point_change_to_the_top_eV": -0.11, "rev-vdW-DF2_prefactor_over_the_top_at_300_°C_per_s": "5.0e+12", "log10_rate_constant_per_s": {"rev-vdW-DF2": [8.0, 8.9, 9.4], "r²SCAN+rVV10": [6.5, 7.6, 8.4], "optB88-vdW": [8.0, 8.8, 9.4], "RPBE": [8.0, 8.9, 9.4], "range": [1.5, 1.3, 1.0], "range_without_RPBE": [1.5, 1.3, 1.0]}}}, "in_rev-vdW-DF2": {"apart": {"cyclo[CCHCH(O)CHCHCH]*": "O to 2 W; C to 1 W (×2); C to 3 W; C to 2 W (×2)", "O*": "O to 3 W", "OH*": "O to 3 W", "cyclo[CCH(O)CHCCHCH]*": "O to 2 W; C to 2 W (×2); C to 1 W (×2); C to 3 W"}, "along_the_path": {"before": {"eV_against_the_top_on_the_structures_mesh": -1.75, "parting_C11–H12_Å": 1.09, "forming_H12–O13_Å": 2.14, "bonded": "O to 2 W; C to 1 W (×3); C to 3 W; C to 2 W; O to 3 W"}, "top": {"eV_against_the_top_on_the_structures_mesh": 0.0, "parting_C11–H12_Å": 1.65, "forming_H12–O13_Å": 1.12, "bonded": "O to 2 W (×2); C to 1 W (×3); C to 3 W; C to 2 W"}, "after": {"eV_against_the_top_on_the_structures_mesh": -0.27, "parting_C11–H12_Å": 2.6, "forming_H12–O13_Å": 0.98, "bonded": "O to 2 W (×2); C to 1 W (×2); C to 3 W; C to 2 W (×2)"}}, "at_the_top": {"bonds_to_the_slab_Å": {"O1–W(s)": [2.07, 2.14], "C4–W(s)": [2.17], "C6–W(s)": [2.2, 2.29, 2.44], "C7–W(s)": [2.21], "C9–W(s)": [2.22], "C11–W(s)": [2.24, 2.32], "O13–W(s)": [2.07, 2.13]}, "own_bonds_Å": {"O1–C2": 1.52, "C2–C4": 1.5, "C4–C6": 1.51, "C6–C7": 1.48, "C7–C9": 1.45, "C2–C11": 1.51, "C9–C11": 1.46}, "bader_charge_e": -2.98, "bader_charges_e": {"O1": -1.03, "C2": 0.36, "C4": -0.24, "C6": -0.58, "C7": -0.24, "C9": -0.17, "C11": -0.55, "O13": -1.15}, "work_function_eV": {"clean": 5.02, "with_it": 4.56}, "d_band_centre_of_the_bonded_atoms_when_clean_eV": 0.0, "largest_move_of_a_slab_atom_Å": 0.15, "wavenumbers_cm-1": "883i 172 180 247 258 341 364 383 411 440 458 488 494 533 555 594 643 692 747 767 790 836 881 920 965 1018 1090 1103 1162 1171 1207 1219 1244 1257 1431 2816 2919 2988 3015", "structure_Å": "O1 0.00 0.00 1.72; C2 1.31 -0.17 2.46; H3 1.01 -0.20 3.52; C4 2.32 0.89 2.14; H5 2.37 1.77 2.80; C6 3.63 0.39 1.60; C7 4.11 -0.96 2.00; H8 5.16 -1.11 2.33; C9 3.09 -1.97 2.24; H10 3.35 -2.95 2.64; C11 1.73 -1.52 1.92; H12 0.60 -2.73 1.96; O13 0.09 -3.63 1.55; W(s) 0.39 -1.40 0.14; W(s) -0.52 1.17 0.08; W(s) 2.27 1.27 -0.01; W(s) 3.13 -1.45 0.08; W(s) 4.97 1.20 0.05; W(s) 1.35 -4.12 -0.02; W(s) -1.43 -3.99 0.09"}}, "run_times": ["a search for a fragment's poses with the learned potential PET-MAD (76 atoms): 417 s on 16 vCPUs (AMD EPYC).", "a search for a step's saddles with the learned potential PET-MAD (77 atoms): 1,092 s on 16 vCPUs (Intel Xeon).", "rev-vdW-DF2 search for a saddle and its ends in our DFT code, with the learned potential PET-MAD choosing the steps (77 atoms): 1,079 s on 16 vCPUs (Intel Xeon).", "rev-vdW-DF2 relaxation of a slab in our DFT code (64 atoms): 78 s on 16 vCPUs (Intel Xeon).", "rev-vdW-DF2 single point on a slab in our DFT code, with a search for lower electronic states, 3 runs (64 to 77 atoms): 35 to 1,368 s each on 16 vCPUs (AMD EPYC, Intel Xeon).", "r²SCAN+rVV10 single point on a slab in our DFT code, with a search for lower electronic states, 2 runs (64 to 77 atoms): 115 to 196 s each on 16 vCPUs (AMD EPYC, Intel Xeon).", "optB88-vdW single point on a slab in our DFT code, with a search for lower electronic states, 2 runs (64 to 77 atoms): 75 to 80 s each on 16 vCPUs (AMD EPYC).", "RPBE single point on a slab in our DFT code, with a search for lower electronic states, 2 runs (64 to 77 atoms): 36 to 87 s each on 16 vCPUs (AMD EPYC).", "searches for saddles and their ends with a learned potential, and not DFT (77 atoms): 16 s on one shared H100.", "rev-vdW-DF2 force constants of an adsorbate by finite differences in our DFT code, 3 runs (77 atoms): 734 to 936 s each on 16 vCPUs (AMD EPYC, Intel Xeon)."]}